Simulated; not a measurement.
{"formula": "C10H12N2O2", "space_group": "P2_1", "property": "orbital make-up of the electronic states", "method": {"name": "r²SCAN+rVV10, with Löwdin's projections of the states", "program": "our DFT code", "known_error": "In our tests on 61 crystals, our DFT code and VASP agreed within 0.05 eV on a centre and 1 point on a share nine times in ten, but another choice of orbitals often changes a share by 10 to 60% of itself, and typically moves a centre by 0.1 eV, or by 0.3 for an early metal's d and 0.7 for a metal's p."}, "notes": ["Our DFT code projects the states on free atoms' orbitals, made orthogonal by Löwdin's method, and our own script averages over energy, so counts and shares are approximate.", "A shell's centre is the mean energy of the middle 80% of its filled states, over all its element's atoms, and its marks are the means around their 10% and 90% points. Its count includes its share of the bonds, so a formally empty shell has one too.", "Energies are from the valence-band top, and states are counted down to −12 eV. A shell may have gaps between its marks, so its centre is a mean and needn't be a level. Weight in a distant band can pull a mark far out, and the centre too.", "The shares of the highest filled and the lowest empty state are means over any states that are degenerate with them. Those within 0.3 eV can differ, since a flatter band nearby can outweigh that state.", "The rest of the states lies in shells that aren't named, such as most elements' outer s, or in no orbital, as between the atoms.", "The remaining notes are on the crystal's structure and ground state.", "In a crystal of molecules, the gap in r²SCAN+rVV10 was typically 35 to 45% narrower than by G₀W₀ in our tests."], "caution": "Some of these results are doubtful; see the notes after them.", "values": {"filled_shells": {"C 2p": {"electrons_per_atom": 2.7, "centre_eV": -5.66, "lower_mark_eV": -9.4, "upper_mark_eV": -2.2}, "H 1s": {"electrons_per_atom": 0.7, "centre_eV": -5.93, "lower_mark_eV": -10.1, "upper_mark_eV": -2.3}, "O 2p": {"electrons_per_atom": 4.5, "centre_eV": -4.11, "lower_mark_eV": -7.9, "upper_mark_eV": -1.1}, "N 2p": {"electrons_per_atom": 3.4, "centre_eV": -4.32, "lower_mark_eV": -9.4, "upper_mark_eV": -0.5}}, "shares_within_0.3_eV_of_the_valence_band_top_percent": {"N 2p": 47, "C 2p": 36, "H 1s": 9, "O 2p": 4, "the rest": 3}, "shares_within_0.3_eV_of_the_conduction_band_bottom_percent": {"C 2p": 65, "O 2p": 19, "N 2p": 11, "H 1s": 1, "the rest": 4}, "shares_of_the_highest_filled_state_percent": {"N 2p": 49, "C 2p": 34, "H 1s": 10, "O 2p": 4, "the rest": 3}, "shares_of_the_lowest_empty_state_percent": {"C 2p": 66, "O 2p": 17, "N 2p": 12, "H 1s": 1, "the rest": 4}}, "structure": {"cell": {"a": 8.095, "b": 5.853, "c": 9.375, "beta": 101.93}, "sites": [["C", "2a", 0.0259, 0, 0.2333], ["C", "2a", 0.0456, 0.815, 0.1407], ["C", "2a", 0.1441, 0.7319, 0.6359], ["C", "2a", 0.1797, 0.8169, 0.0706], ["C", "2a", 0.2496, 0.699, 0.5216], ["C", "2a", 0.2573, 0.3734, 0.7446], ["C", "2a", 0.2677, 0.1668, 0.1881], ["C", "2a", 0.2935, -0.0018, 0.0912], ["C", "2a", 0.3578, 0.355, 0.6254], ["C", "2a", 0.3865, 0.3603, 0.2236], ["H", "2a", 0.0413, 0.1726, 0.8758], ["H", "2a", 0.0268, 0.8174, 0.5871], ["H", "2a", 0.1747, 0.6099, 0.4265], ["H", "2a", 0.1959, 0.6759, -0.0003], ["H", "2a", 0.2136, 0.8385, 0.725], ["H", "2a", 0.224, 0.2009, 0.7714], ["H", "2a", 0.2892, 0.8645, 0.4863], ["H", "2a", 0.2854, 0.2587, 0.5324], ["H", "2a", 0.3359, 0.4487, 0.8432], ["H", "2a", 0.3697, 0.4602, 0.3197], ["H", "2a", 0.3977, 0.0077, 0.0357], ["H", "2a", 0.4763, 0.2669, 0.6674], ["O", "2a", 0.3998, 0.573, 0.5759], ["O", "2a", 0.4925, 0.4109, 0.1543], ["N", "2a", 0.1059, 0.5109, 0.6946], ["N", "2a", 0.1389, 0.1701, 0.2577]], "relaxed_in": "r²SCAN+rVV10", "starting_structure": "a measured one from the Crystallography Open Database"}, "ground_state": {"method": "r²SCAN+rVV10", "program": "our DFT code", "energy_above_hull_meV_per_atom": 227, "magnetic_order": "none"}, "notes_on_the_results": {"notes": ["What a shell has below the lowest energy that is counted, as in the 2s bands of N, O and F, is left out, so its count can be short. That limit may run through a band here, so the marks and centres of H 1s may depend on it.", "The remaining notes are on the crystal's structure and ground state.", "Its volume ends 5% smaller than in the measured structure from which it began. The calculation leaves out thermal and zero-point expansion."]}, "run_times": {"this_property": ["Our DFT code, r²SCAN+rVV10 single point with density of states (52 atoms, 60 k-points, 420-point k-mesh for the density of states): 2.1 min on 16 vCPUs (Intel Xeon)."]}}